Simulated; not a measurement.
{"formula": "Na2TlPmI6", "space_group": "R3", "property": "relaxed structure and formation energy", "method": {"name": "r²SCAN+rVV10", "program": "our DFT code"}, "notes": ["A learned potential took the relaxation's first steps, and DFT finished it. No distortion of lower symmetry was looked for, except any that an order of spins or orbitals brings, so the crystal may be unstable against one.", "The values with spin–orbit coupling rest on a further run, with no atom moved. All the others leave it out. In our tests on six compounds, our DFT code and VASP differed by 0.01 eV per atom on average in the coupling's effect on the formation energy.", "The hull is built from a list of measured and predicted phases of these elements, in the same method. Most of those were relaxed by a learned potential and then loosely by DFT, which in a few left the potential's cell as it was.", "The density takes Pm's mass number as 145.", "A label such as Na1 counts that element's sites, in the structure's order.", "Our list of phases has no other structure of this formula, so none was compared.", "Pm is calculated as trivalent, with its 4f electrons held in the core, so their moment and levels are left out. Its PAW file is pslibrary's, regenerated with an added f projector that was set by agreement with VASP.", "Holding 4f in the core leaves false steps in formation energy from one lanthanide to the next. The energy above the hull mostly cancels these steps. A frozen 4f shell overstates the lanthanides' contraction. In our r²SCAN tests against measured cells, insulators' volumes were typically 2% too large with Pr or Nd and 1 to 2% too small with Dy to Tm, against 0.5% too large with Y, La or Lu.", "Promethium has no stable isotope, so this crystal is radioactive.", "The gap in r²SCAN+rVV10 is usually too narrow, but the 4f levels that are left out, above all Pr's and Tb's, can really lie inside a wide gap, and make the real one narrower still.", "With spin–orbit coupling a gap in r²SCAN+rVV10 is usually too narrow, so it needn't be nearer the real one than the gap without.", "Its values with spin–orbit coupling are our DFT code's without it, plus the changes that VASP finds in r²SCAN, since our DFT code can't add it with our PAW files that hold 4f electrons in the core."], "structure": {"cell": {"a": 8.006, "c": 22.09}, "sites": [["Na", "3a", 0, 0, 0], ["Na", "3a", 0, 0, 0.4874], ["Tl", "3a", 0, 0, 0.1868], ["Pm", "3a", 0, 0, 0.6736], ["I", "9b", 0.0028, 0.3408, 0.4144], ["I", "9b", 0.0113, 0.6242, 0.2518]], "relaxed_in": "r²SCAN+rVV10", "before_relaxation": {"source": "a calculated one from the Alexandria database", "space_group": "R3", "cell": {"a": 8.198, "c": 22.542}, "sites": [["Na", "3a", 0, 0, 0], ["Na", "3a", 0, 0, 0.4882], ["Tl", "3a", 0, 0, 0.1895], ["Pm", "3a", 0, 0, 0.6768], ["I", "9b", 0.0052, 0.3482, 0.4163], ["I", "9b", 0.0205, 0.6319, 0.2559]]}}, "values": {"formation_energy_eV_per_atom": -1.356, "energy_above_hull_meV_per_atom": 38, "band_gap_eV": 3.15, "gap_is_direct": false, "least_direct_gap_eV": 3.29, "density_g_per_cm3": 4.7, "volume_Å3_per_atom": 40.87, "magnetic_order_without_4f_moments": "none", "formation_energy_with_spin_orbit_eV_per_atom": -1.327, "band_gap_with_spin_orbit_eV": 2.88, "least_direct_gap_with_spin_orbit_eV": 3.02, "dimensions_of_bonding": 3, "is_polar": true, "nearest_neighbours_Å": {"Pm–I": 3.1, "Na–I": 3.14, "Tl–I": 3.38}, "neighbours": {"Na1": "6 I (3 at 3.14 and 3 at 3.21 Å) [NaI₆ octahedron, angles 84 to 95°]", "Na2": "6 I (3 at 3.16 and 3 at 3.25 Å) [NaI₆ octahedron, angles 81 to 96°]", "Tl": "6 I (3 at 3.38 and 3 at 3.54 Å) [TlI₆ octahedron, angles 81 to 103°]", "Pm": "6 I (3 at 3.10 and 3 at 3.12 Å) [PmI₆ octahedron, angles 85 to 95°]", "I1": "1 Pm at 3.10 Å, 2 Na at 3.16 and 3.21 Å and 1 Tl at 3.54 Å", "I2": "1 Pm at 3.12 Å, 2 Na at 3.14 and 3.25 Å and 1 Tl at 3.38 Å"}, "lowest_mixture_of_other_formulas": [{"formula": "NaI", "space_group": "Fm-3m", "share_of_atoms": 0.4, "formation_energy_eV_per_atom": -1.472, "structure_is_from": "the Materials Project"}, {"formula": "PmI3", "space_group": "Cmcm", "share_of_atoms": 0.4, "formation_energy_eV_per_atom": -1.651, "structure_is_by_analogy": true}, {"formula": "TlI", "space_group": "Cmcm", "share_of_atoms": 0.2, "formation_energy_eV_per_atom": -0.724, "structure_is_from": "the Materials Project"}], "energy_above_that_mixture_meV_per_atom": 38}, "notes_on_the_results": {"notes": ["Through its 6 I, Na1 shares a face with 1 Tl, edges with 3 Pm, and corners with 6 Na (Na–I–Na 129 to 145°) and 3 Tl. Through its 6 I, Na2 shares a face with 1 Pm, edges with 3 Tl, and corners with 6 Na (Na–I–Na 129 to 145°) and 3 Pm. Through its 6 I, Tl shares a face with 1 Na, edges with 3 Na, and corners with 3 Na and 6 Pm. Through its 6 I, Pm shares a face with 1 Na, edges with 3 Na, and corners with 3 Na and 6 Tl.", "The formation energy is relative to bcc Na, hcp Tl, double hcp Pm and solid I₂.", "No moments survive from a start with parallel spins.", "The band gap is indirect, from a point near k = (0.25, −0.07, 0.04) to the zone-boundary point k = (0.5, 0, 0.5). At their nearest, the two edges' k-points lie 0.29 Å⁻¹ apart. The least direct gap lies at a point near k = (0.37, −0.07, 0.23). Here k is in the reciprocal axes of the conventional cell.", "In VASP's r²SCAN, the gap with spin–orbit coupling is 2.91 eV, against 3.18 eV without it. Its band edges weren't searched for again with spin–orbit coupling, so its gap with that may be too wide."], "on_the_method": {"known_error": "On compounds with a large volume per atom in our tests, it missed measured formation enthalpies by 0.06 eV per atom and volumes by 1.7% on average. Its competing phases and elements may have used any of our builds. Put on one zero, their energies agreed within 0.13 meV per atom in nine of ten, but about one magnetic run in fifty ended in another state."}}, "run_times": {"relaxation_and_ground_state": ["The learned potential PET-OMat, first guess at the structure, which DFT may not use (10 atoms): 12 s on 4 vCPUs (AMD EPYC).", "Our DFT code, r²SCAN+rVV10 single point (10 atoms, 25 k-points, spin-polarised): 9 s on 4 vCPUs (AMD EPYC).", "Our DFT code, r²SCAN+rVV10 relaxation (10 atoms, 25 k-points, 7 steps): 14 s on 4 vCPUs (AMD EPYC).", "Our DFT code, r²SCAN+rVV10 relaxation (10 atoms, 100 k-points, 2 steps): 11 s on 16 vCPUs (Intel Xeon).", "Our DFT code, r²SCAN+rVV10 single point with band energies, 3 runs (10 atoms, 25 k-points): from 12 s (bands at 45 k-points) to 16 s (bands at 66 k-points) on 16 vCPUs (Intel Xeon), summing to 41 s."]}}